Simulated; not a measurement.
{"formula": "Ag3OsF8", "space_group": "P2", "property": "effective masses", "method": {"name": "r²SCAN+rVV10 without spin–orbit coupling or phonons, as the bare bands' conductivity masses, averaged over each edge's carriers at 300 K", "program": "The DFT code and BoltzTraP2 26.3.1"}, "notes": ["A carrier's mass is the harmonic mean over directions.", "The distance to the next band is the least at one k-point, among the states within 0.1 eV of the edge.", "The moments are held in their order, which a real crystal may have lost at 300 K. Another order, even of nearly the same energy, can halve or double a heavy mass.", "Values are capped at 50 mₑ. A heavier mass is only rough, and the interpolation's noise can make it far too light.", "The remaining notes are on the crystal's structure and ground state.", "The ground state's two gaps alone don't show whether spin–orbit coupling has inverted the bands.", "Without a U, the gap in r²SCAN+rVV10 of a compound with moments on an open d shell can be several times too narrow.", "With spin–orbit coupling a gap in r²SCAN+rVV10 is usually too narrow, unless the bands are inverted, so it needn't be nearer the real one than the gap without.", "The magnetic orders were compared without spin–orbit coupling, which is strong on Os, and can change which is lowest.", "r²SCAN+rVV10 can choose the wrong magnetic order, or give one to a crystal that really has none."], "caution": "Some of these results are doubtful; see the notes after them.", "values": {"electron_mass_mₑ": 38, "electron_masses_by_direction_mₑ": {"along b": 15, "at 5° from the normal to the ab plane": "over 50", "at 5° from a": "over 50"}, "electron_density_of_states_mass_mₑ": 20, "effective_density_of_conduction_states_at_300_K_per_cm3": 2.2e+21, "distance_to_the_next_conduction_band_of_its_spin_eV": 0.06, "hole_mass_mₑ": 1.3, "hole_masses_by_direction_mₑ": {"at 11° from the normal to the ab plane": 0.81, "at 11° from a": 0.94, "along b": "over 50"}, "hole_density_of_states_mass_mₑ": 2.3, "effective_density_of_valence_states_at_300_K_per_cm3": 8.8e+19, "distance_to_the_next_valence_band_of_its_spin_eV": 0.7}, "structure": {"cell": {"a": 4.349, "b": 7.516, "c": 5.724, "beta": 108.97}, "sites": [["Ag", "1a", 0, 0, 0], ["Ag", "1b", 0, 0.0546, 0.5], ["Ag", "1c", 0.5, 0.2911, 0], ["Os", "1b", 0, 0.5588, 0.5], ["F", "2e", 0.1032, 0.3714, 0.3129], ["F", "2e", 0.1107, 0.7418, 0.3165], ["F", "2e", 0.4146, 0.5547, 0.7416], ["F", "2e", 0.4933, 0.0478, 0.249]], "relaxed_in": "r²SCAN+rVV10", "starting_structure": "a calculated one from the Alexandria database"}, "ground_state": {"method": "r²SCAN+rVV10", "program": "dft", "energy_above_hull_meV_per_atom": 65, "magnetic_order": "antiferromagnetic"}, "notes_on_the_results": {"notes": ["Spin–orbit coupling, which is left out, takes much of r²SCAN+rVV10's gap, so the real masses may be far from these, and even several times lighter.", "Electrons: 14.9 mₑ along b, 140 at 5° from the normal to the ab plane and 230 at 5° from a, with a harmonic mean of 38.1. Their density-of-states mass, with all bands and valleys, is 19.8 mₑ. At the edge's own wavevector, the next band of its spin lies 0.14 eV higher. Among the states within 0.1 eV of the edge, that vertical distance falls to about 0.06 eV.", "Holes: 0.81 mₑ at 11° from the normal to the ab plane, 0.94 at 11° from a and 100 along b, with a harmonic mean of 1.30. Their density-of-states mass, with all bands and valleys, is 2.31 mₑ. At the edge's own wavevector, the next band of its spin lies 0.83 eV lower. Among the states within 0.1 eV of the edge, that vertical distance falls to about 0.70 eV.", "The gap of these bands, 0.48 eV, is well under HSE06's, 1.46, so their edges may be other states than the real ones, or have other shapes.", "The magnetic cell is twice as large as the crystal's primitive cell. That folds the bands, so the next band can be the same one, brought from another wavevector.", "The remaining notes are on the crystal's structure and ground state.", "The crystal's relaxation began in space group C222 with 12 atoms in the primitive cell, and didn't keep that symmetry."], "on_the_method": {"known_error": "We have no test on magnets or on bands as narrow as its electrons', whose masses depend strongly on the functional, and whose real carriers often hop as small polarons."}}, "run_times": {"this_property": ["r²SCAN+rVV10 single point with band energies, 5 runs (24 atoms, 120 k-points, spin-polarised): from 74 s (bands at 52 k-points) to 5.5 min (bands at 320 k-points) on 16 vCPUs (Intel Xeon), summing to 20 min.", "BoltzTraP2, band interpolation and Boltzmann transport (24 atoms, 8 bands, 461 irreducible k-points): 4 s on 4 vCPUs (AMD EPYC).", "Together these used 5.3 vCPU-hours."]}}